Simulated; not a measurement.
{"formula": "Sr3Cu3(PO4)4", "space_group": "C2/c", "property": "electric field gradients and quadrupole couplings", "method": {"name": "r²SCAN+U (U = 3 eV on Cu)", "program": "dft", "known_error": "In our tests on 74 crystals, none a known magnet or with a U, 83 quadrupole couplings lay typically 10% from the measured ones, but small ones can be far off, and in four salts with nearly degenerate d orbitals Fe's Mössbauer splittings were mostly 1.6 to 3 times too large."}, "notes": ["The gradients are for atoms at rest. Vzz is the tensor's principal value of largest size. A coupling is the size of eQVzz/h, for the isotope's tabulated quadrupole moment Q (Stone, IAEA, INDC(NDS)-0833, 2021). A site's number counts its element's sites in the structure's order.", "The gradients are those of the magnetic state, whose order, uneven filling of the orbitals or slight distortion can give a site a gradient or an asymmetry that the structure's symmetry forbids. Where it makes a site's atoms differ, the largest is given. An NQR line leaves out the hyperfine field of that order, which would split it.", "The remaining notes are on the crystal's structure and ground state.", "In our tests on ten oxides and oxychlorides of divalent Cu, the gap in r²SCAN with a U missed measured ones by 0.4 eV on average, and was from 1.0 too narrow to 0.4 too wide.", "r²SCAN+U can choose the wrong magnetic order, or give one to a crystal that really has none."], "caution": "Some of these results are doubtful; see the notes after them.", "values": {"sites": {"Sr1": {"Vzz_1e21_V_per_m2": -7.95, "asymmetry": 0.29, "isotope": "87Sr", "quadrupole_coupling_size_MHz": 58.7, "highest_NQR_line_MHz": 9.71}, "Sr2": {"Vzz_1e21_V_per_m2": -3.32, "asymmetry": 0.52, "isotope": "87Sr", "quadrupole_coupling_size_MHz": 24.5, "highest_NQR_line_MHz": 3.99}, "Cu1": {"Vzz_1e21_V_per_m2": -10.8, "asymmetry": 0.23, "Vzz_axis": "at 90° to its shortest bond (to O)", "isotope": "63Cu", "quadrupole_coupling_size_MHz": 57.5, "highest_NQR_line_MHz": 29.0}, "Cu2": {"Vzz_1e21_V_per_m2": -20.7, "asymmetry": 0.26, "Vzz_axis": "at 81° to its shortest bond (to O)", "isotope": "63Cu", "quadrupole_coupling_size_MHz": 110, "highest_NQR_line_MHz": 55.6}, "P1": {"Vzz_1e21_V_per_m2": -2.37, "asymmetry": 0.86}, "P2": {"Vzz_1e21_V_per_m2": -2.61, "asymmetry": 0.84}, "O1": {"Vzz_1e21_V_per_m2": 8.14, "asymmetry": 0.78, "isotope": "17O", "quadrupole_coupling_size_MHz": 5.04, "highest_NQR_line_MHz": 1.38}, "O2": {"Vzz_1e21_V_per_m2": 7.94, "asymmetry": 0.21, "isotope": "17O", "quadrupole_coupling_size_MHz": 4.92, "highest_NQR_line_MHz": 1.46}, "O3": {"Vzz_1e21_V_per_m2": 8.07, "asymmetry": 0.19, "isotope": "17O", "quadrupole_coupling_size_MHz": 4.99, "highest_NQR_line_MHz": 1.49}, "O4": {"Vzz_1e21_V_per_m2": 9.28, "asymmetry": 0.32, "isotope": "17O", "quadrupole_coupling_size_MHz": 5.74, "highest_NQR_line_MHz": 1.69}, "O5": {"Vzz_1e21_V_per_m2": 9.19, "asymmetry": 0.28, "isotope": "17O", "quadrupole_coupling_size_MHz": 5.69, "highest_NQR_line_MHz": 1.68}, "O6": {"Vzz_1e21_V_per_m2": -9.03, "asymmetry": 0.78, "isotope": "17O", "quadrupole_coupling_size_MHz": 5.59, "highest_NQR_line_MHz": 1.53}, "O7": {"Vzz_1e21_V_per_m2": 7.92, "asymmetry": 0.16, "isotope": "17O", "quadrupole_coupling_size_MHz": 4.9, "highest_NQR_line_MHz": 1.46}, "O8": {"Vzz_1e21_V_per_m2": 9.09, "asymmetry": 0.47, "isotope": "17O", "quadrupole_coupling_size_MHz": 5.62, "highest_NQR_line_MHz": 1.62}}}, "structure": {"cell": {"a": 18.127, "b": 4.92, "c": 17.339, "beta": 117.19}, "sites": [["Sr", "4e", 0, 0.2173, 0.25], ["Sr", "8f", 0.1521, 0.193, 0.1383], ["Cu", "4c", 0.25, 0.25, 0], ["Cu", "8f", 0.1007, 0.2343, 0.4698], ["P", "8f", 0.0177, 0.2999, 0.6012], ["P", "8f", 0.2197, 0.2439, 0.3806], ["O", "8f", 0.0072, 0.3886, 0.1133], ["O", "8f", 0.0476, 0.1519, 0.6873], ["O", "8f", 0.0639, 0.1917, 0.9697], ["O", "8f", 0.0907, 0.2846, 0.5767], ["O", "8f", 0.135, 0.289, 0.3785], ["O", "8f", 0.2149, 0.0716, 0.5451], ["O", "8f", 0.2185, 0.3229, 0.2958], ["O", "8f", 0.2489, 0.0535, 0.9044]], "relaxed_in": "r²SCAN+U (U = 3 eV on Cu)", "starting_structure": "a calculated one from the Materials Project"}, "ground_state": {"method": "r²SCAN+U", "program": "dft", "energy_above_hull_meV_per_atom": 0, "magnetic_order": "antiferromagnetic"}, "notes_on_the_results": {"notes": ["By Löwdin's projections, Cu1's d orbitals hold 9.26 electrons, and dxy + dx²−y² − (dxz + dyz)/2 − dz² is −0.66, with z along the axis of Vzz; Cu2's d orbitals hold 9.23 electrons, and dxy + dx²−y² − (dxz + dyz)/2 − dz² is −0.70, with z along the axis of Vzz. These counts move charge from anions to cations, so they compare only between sites with like neighbours, and to about 0.03 electron. A positive imbalance makes Vzz more positive, but uneven p orbitals, which aren't counted, often outweigh it.", "Where the asymmetry is near 1, Vzz's sign and axis say little.", "The remaining notes are on the crystal's structure and ground state.", "The electrons with a U may settle in several states, and this is the lowest that a search found in this cell."]}, "run_times": {"this_property": ["r²SCAN+U single point with electric field gradients (104 atoms, 32 k-points, spin-polarised): 8.6 min on 16 vCPUs (AMD EPYC).", "r²SCAN+U single point (104 atoms, 32 k-points, spin-polarised): 12 min on 16 vCPUs (AMD EPYC).", "Together these used 5.4 vCPU-hours."]}}